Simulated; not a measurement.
{"formula": "C12H14ClN5O2S", "space_group": "P-1", "property": "Bader charges", "method": {"name": "r²SCAN+rVV10, with Bader's analysis of the density", "program": "our DFT code", "known_error": "In our tests on over 100 crystals, our DFT code's and VASP's mean charges of an element differed by 0.01 e in the median, and by about 0.3 e at most, in perchlorates, where our DFT code's match a calculation with all the electrons."}, "notes": ["Sites are numbered by element in the order of the structure's list, and are given only where an element's atoms differ by 0.05 e or more.", "A Bader charge is not an oxidation state: in a salt it's usually smaller, and in an alloy it also counts how the atoms share the space.", "Our own script averages the atoms' charges, and gives any maximum of the density on a bond between two like atoms of a non-metal or metalloid to those atoms.", "The remaining notes are on the crystal's structure and ground state.", "In a crystal of molecules, the gap in r²SCAN+rVV10 was typically 35 to 45% narrower than by G₀W₀ in our tests."], "values": {"mean_charges_e": {"C": 0.35, "H": 0.22, "O": -1.19, "N": -0.92, "S": -0.03, "Cl": -0.28}, "charges_of_unlike_sites_e": {"C1": 0.36, "C2": 0.65, "C3": 1.12, "C4": 0.53, "C5": -0.02, "C6": 0.51, "C7": 0.09, "C8": -0.01, "C9": 0.0, "C10": 0.01, "C11": 0.02, "C12": 0.96, "H1": 0.1, "H2": 0.6, "H3": 0.15, "H4": 0.11, "H5": 0.43, "H6": 0.6, "H7": 0.09, "H8": 0.12, "H9": 0.4, "H10": 0.07, "H11": 0.08, "H12": 0.08, "H13": 0.1, "H14": 0.12, "O1": -1.22, "O2": -1.15, "N1": -0.89, "N2": -0.75, "N3": -0.94, "N4": -0.69, "N5": -1.32}, "mean_basin_volumes_Å3": {"C": 9.0, "H": 5.1, "O": 17.2, "N": 14.1, "S": 33.3, "Cl": 29.4}}, "structure": {"cell": {"a": 7.198, "b": 8.826, "c": 11.398, "alpha": 89.1, "beta": 96.47, "gamma": 102.86}, "sites": [["C", "2i", 0.1134, 0.4777, 0.2926], ["C", "2i", 0.1674, 0.2299, 0.3834], ["C", "2i", 0.1947, 0.1194, 0.2136], ["C", "2i", 0.226, -0.0008, 0.1331], ["C", "2i", 0.2446, 0.0359, 0.8181], ["C", "2i", 0.2575, 0.9733, 0.9312], ["C", "2i", 0.3054, 0.5961, 0.3164], ["C", "2i", 0.2757, 0.9538, 0.7226], ["C", "2i", 0.304, 0.829, 0.9484], ["C", "2i", 0.3211, 0.8096, 0.7406], ["C", "2i", 0.3365, 0.7467, 0.8524], ["C", "2i", 0.4268, 0.5989, 0.2231], ["H", "2i", 0.0276, 0.4858, 0.3643], ["H", "2i", 0.0899, 0.3286, 0.0084], ["H", "2i", 0.0364, 0.4998, 0.2084], ["H", "2i", 0.1143, 0.8919, 0.1363], ["H", "2i", 0.1226, 0.9099, 0.4265], ["H", "2i", 0.2224, 0.3717, 0.9126], ["H", "2i", 0.2091, 0.1485, 0.8063], ["H", "2i", 0.2791, 0.7126, 0.3263], ["H", "2i", 0.3448, 1.0103, 0.4586], ["H", "2i", 0.2625, 0.0034, 0.6355], ["H", "2i", 0.3149, 0.7773, 0.0347], ["H", "2i", 0.3655, 0.9719, 0.162], ["H", "2i", 0.3846, 0.5692, 0.399], ["H", "2i", 0.374, 0.6352, 0.8661], ["O", "2i", 0.0887, 0.3567, 0.9258], ["O", "2i", 0.2213, 0.062, 0.0185], ["N", "2i", 0.1416, 0.3208, 0.2896], ["N", "2i", 0.1592, 0.2543, 0.1845], ["N", "2i", 0.1989, 0.0987, 0.3325], ["N", "2i", 0.2424, 0.9693, 0.3906], ["N", "2i", 0.5227, 0.6007, 0.1483], ["S", "2i", 0.1725, 0.2671, 0.5273], ["Cl", "2i", 0.357, 0.7063, 0.6187]], "relaxed_in": "r²SCAN+rVV10", "starting_structure": "a measured one from the Crystallography Open Database"}, "ground_state": {"method": "r²SCAN+rVV10", "program": "our DFT code", "energy_above_hull_meV_per_atom": 296, "magnetic_order": "none"}, "notes_on_the_results": {"notes": ["The remaining notes are on the crystal's structure and ground state.", "Its volume ends 7% smaller than in the measured structure from which it began. The calculation leaves out thermal and zero-point expansion."]}, "run_times": {"this_property": ["Our DFT code, r²SCAN+rVV10 single point with Bader charges (70 atoms, 72 k-points): 52 s on 16 vCPUs (AMD EPYC)."]}}